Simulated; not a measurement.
{"subject": "A step of wet etching: the Si–Ge bond of Si(OSiH₃)₃–GeH₃, attacked in water by peracetic acid, as an oxidant, with 3 further water molecules", "context": "The cluster is a free molecule that stands for one site of SiGe under its native oxide, with no lattice to hold it. The etchant is met in mixtures of HF, H₂O₂ and acetic acid. Clusters and etchants are crossed systematically, so this needn't be a workable etch, and one step's rate isn't a film's etch rate.", "cluster_smiles": "[SiH3]O[Si:1](O[SiH3])(O[SiH3])[GeH3:2]", "etchant_smiles": "[OH:3][O:4]C(C)=O", "numbered_atoms": "1 is the centre, 2 leaves it, and 3 or an atom like it attacks, and parts from 4. Protons on N, O, S and halogens are free to move, so the names are of the starting forms.", "total_charge": 0, "method": {"search": "A learned potential (OrbMol-v2), with a correction for the solvent that we fitted to DFT, searched at random for the complexes, intermediates and saddles, with protons passing directly or by way of the other molecules. It kept only paths on which the named etchant breaks the named bond, though a water may bind the centre too, and which leave the cluster's other bonds whole. So an attack by another of the molecules, on another bond or on a capping group may be faster. Most of that search ran on a quicker network that we taught to copy the potential, which then refined the lowest. All structures are closed shells, so no path by way of radicals, or of the solid's own electrons and holes, was searched.", "structures_and_vibrations": "B3LYP-D4 in PySCF, in a C-PCM continuum of water with SMD's radii (but at least 2 Å for metals), then converged the lowest candidates, followed each saddle downhill to both its ends by relaxations in short steps, and gave the vibrations, by differences of its forces. Its basis is def2-SVP on H to F, and def2-TZVP on heavier atoms without the main groups' f functions, with diffuse functions on N, chalcogens and halogens. Every structure, vibration and energy here is from DFT or beyond. ", "energies": "Final energies are single points by PySCF, in the def2-TZVPD basis with density fitting, in SMD's continuum of water at 25 °C, with SMD18's radii for Br and I and at least 2 Å for each metal. Elements past Kr have def2's scalar-relativistic core potentials, and there is no other relativity, no spin–orbit coupling and no counterpoise correction. The second continuum is C-PCM, with 1.2 times the van der Waals radii (1.32 Å for H, and at least 2.4 Å for metals) and no surface tensions. The values in a vacuum are on the same structures. There most ions with two or more negative charges don't bind their last electrons, which only the basis holds in. CCSD(T) is a composite estimate of its basis limit in a vacuum, with ωB97M-V's solvation energy added: Hartree–Fock in quadruple zeta, MP2's correlation extrapolated from triple and quadruple zeta (both by PySCF), and Psi4's DLPNO-CCSD(T) less its local MP2 in triple zeta, with its normal cut-offs, but for a tight one on pairs and looser ones on triples. The bases are jun-cc-pV(n+d)Z for H, B to F and Al to Cl, cc-pwCVnZ for the d block, and aug-cc-pwCVnZ less its highest diffuse shell for the heavier p block, with core potentials from Cu on. The d block's outer cores and the heavier p block's d shells are correlated, and other cores are frozen. On 14 small reactions of ours, the local approximation was 0.014 eV (0.6% of their mean size) from canonical CCSD(T) on average, and at most 0.04 eV (3%), and bound every complex a little too weakly.", "charges_and_bond_orders": "Charges, Wiberg's bond orders (both in intrinsic atomic orbitals) and frontier levels are ωB97M-V's in SMD. Atoms are numbered by their lines in that point's own structure, and angles are in degrees.", "free_energies": "A free energy adds to each method's energy the zero-point and thermal terms of a rigid rotor and harmonic oscillator, with Grimme's free-rotor entropy for soft modes, at 1 mol/L. Each state is the lowest arrangement that was found for it, with no symmetry number or entropy of conformers, so values are for one bond. Changes of conformer and of hydrogen bonds, the moves of protons away from an intermediate's centre or within the reactants' and products' complexes, and a metal's uptake of water are all taken to be fast.", "barriers_and_rates": "The barrier is the largest rise in free energy along the path, from the separate reactants, their complex, or any intermediate that is reached before that rise's top. B3LYP-D4, with estimated thermal terms, judges which minima off the path are so reached. But where such a minimum seemed deep enough to raise the barrier, and its way in lay within about 30 kJ/mol of that top, ωB97M-V at 25 °C settles it for all methods. Every method's barrier is along the path that is lowest by ωB97M-V, which needn't be its own lowest. Rates are Eyring's, with no tunnelling or recrossing. The continuum is that of pure water at 25 °C at every temperature, which is a rough stand-in for a hot or concentrated bath, and its own entropy is counted in the energy. Bringing molecules together costs a gas's entropy here, so a barrier from the separate reactants probably grows too fast with temperature, by roughly 15 kJ/mol in 100 K, and these rates give no reliable activation energy."}, "known_errors": "These calculations missed their check against measurements, in every method. On 31 measured rates of molecules in water, ωB97M-V's barriers are 13 kJ/mol (17%) off on average, which is over a hundredfold in rate. It orders 49 of 53 clearly different pairs of molecules' rates rightly, but its differences are about as far off as the measured ones are large. Against 19 etch rates of Si, Ge and their compounds, each taken as one site's barrier, it's 27 kJ/mol (30%) off, and orders only 16 of 21 clear pairs rightly, so it doesn't predict selectivities. Its 22 activation energies are 30 kJ/mol (51%) too low on average. No molecule tested an oxidation, fluoride's attack on Si, or any bond of Si or Ge but Si–O, and nothing tested HfO₂, ZrO₂, a low-k film or any III–V compound but AlN. For bonds of Ge, ωB97M-V rightly makes SiGe slower than Si in TMAH, but with a barrier 40 kJ/mol (46%) too high. That of Ge in H₂O₂ is 57 (83%) too high, which wrongly makes it slower than Si there, though it really etches far faster. In our oxidations by peroxides, ωB97M-V is on average 14 kJ/mol (about 12% of the barrier) above CCSD(T) at 100 highest saddles whose O–O is over 1.7 Å, by up to 49, but on average level with it at 292 shorter ones. So a barrier with a long O–O is probably too high, and its choice between two mechanisms with unlike O–O lengths is unreliable. The products' complex is the lowest oxidised form that was found, which may lie further steps beyond the last saddle. In our own tests, three new searches in place of the one, with an earlier and less thorough way of following them up, moved 102 barriers by 4 kJ/mol (6%) on average, 13 of them by over 10, and by at most 26. Converging and vibrating the structures again in a triple-zeta basis on every atom moved 21 smaller cases' barriers by 1.2 kJ/mol (1.4%) on average, and by at most 4. The forces leave out the grid's response. Adding it, on a finer grid, moved 34 structures' free energies by 0.3 kJ/mol on average (0.4% of a typical barrier), and by at most 3.", "separate_reactants": {"about": "The zero of every level is the cluster alone at 1 mol/L, and the etchant together with its waters at 1 mol/L, each in the continuum.", "cluster": {"centre": "Si3", "centre's_charge": 1.56, "centre's_neighbours": [{"atoms": "Si3–Ge4", "group": "GeH₃, which leaves", "length_ang": 2.369, "bond_order": 0.91, "charge": 0.18}, {"atoms": "Si3–O2", "group": "O(Si)", "length_ang": 1.633, "bond_order": 0.73, "charge": -1.01, "hydrogen_bonds_accepted": 0, "angle_from_the_leaving_atom": 110}, {"atoms": "Si3–O5", "group": "O(Si)", "length_ang": 1.633, "bond_order": 0.73, "charge": -1.01, "hydrogen_bonds_accepted": 0, "angle_from_the_leaving_atom": 110}, {"atoms": "Si3–O7", "group": "O(Si)", "length_ang": 1.633, "bond_order": 0.73, "charge": -1.01, "hydrogen_bonds_accepted": 0, "angle_from_the_leaving_atom": 110}], "highest_filled_eV": -10.067, "lowest_empty_eV": 0.827, "imaginary_modes_counted_as_real_per_cm": ["12i"]}, "etchant_with_its_waters": {"molecules": "C₂H₄O₃ + 3 H₂O", "highest_filled_eV": -11.032}}, "mechanism": "oxidation in several steps", "lowest_path_found": [{"point": "the reactants' complex", "molecules": "GeSi₄H₁₂O₃ + C₂H₄O₃ + 3 H₂O", "free_energy_at_25_C_kJ_per_mol": {"ωB97M-V": 25.0, "PBE0-D3(BJ)": 26.2, "r²SCAN-D4": 26.8, "LC-ωPBE-D3(BJ)": 24.1, "ωB97M-V in C-PCM": 36.7}, "energy_without_thermal_terms_by_ωB97M-V_kJ_per_mol": -40.6, "centre": "Si3", "centre's_charge": 1.54, "centre's_neighbours": [{"atoms": "Si3–Ge8", "group": "GeH₃, which leaves", "length_ang": 2.376, "bond_order": 0.9, "charge": 0.18}, {"atoms": "Si3–O2", "group": "O(Si)", "length_ang": 1.649, "bond_order": 0.7, "charge": -1.0, "hydrogen_bonds_accepted": 1, "angle_from_the_leaving_atom": 111}, {"atoms": "Si3–O4", "group": "O(Si)", "length_ang": 1.63, "bond_order": 0.74, "charge": -1.0, "hydrogen_bonds_accepted": 0, "angle_from_the_leaving_atom": 113}, {"atoms": "Si3–O6", "group": "O(Si)", "length_ang": 1.632, "bond_order": 0.74, "charge": -1.0, "hydrogen_bonds_accepted": 0, "angle_from_the_leaving_atom": 109}]}, {"point": "saddle 1", "what": "Between the two ends of its descents, Si3–O9 forms and H29 moves from O9 to O16.", "unstable_mode_per_cm": "395i", "that_mode_mostly_changes": ["O9–H29", "O16–H29"], "free_energy_at_25_C_kJ_per_mol": {"ωB97M-V": 65.5, "PBE0-D3(BJ)": 67.4, "r²SCAN-D4": 58.2, "LC-ωPBE-D3(BJ)": 65.4, "ωB97M-V in C-PCM": 81.7}, "energy_without_thermal_terms_by_ωB97M-V_kJ_per_mol": 5.1, "note": "By ωB97M-V, with the thermal terms, it lies under a neighbouring minimum, and so is no barrier from that side.", "centre": "Si3", "centre's_charge": 1.5, "centre's_neighbours": [{"atoms": "Si3–Ge8", "group": "GeH₃, which leaves", "length_ang": 2.386, "bond_order": 0.89, "charge": 0.17}, {"atoms": "Si3–O2", "group": "O(Si)", "length_ang": 1.704, "bond_order": 0.61, "charge": -1.02, "hydrogen_bonds_accepted": 0, "angle_from_the_leaving_atom": 94}, {"atoms": "Si3–O4", "group": "O(Si)", "length_ang": 1.648, "bond_order": 0.72, "charge": -1.0, "hydrogen_bonds_accepted": 0, "angle_from_the_leaving_atom": 123}, {"atoms": "Si3–O6", "group": "O(Si)", "length_ang": 1.669, "bond_order": 0.67, "charge": -0.99, "hydrogen_bonds_accepted": 1, "angle_from_the_leaving_atom": 120}, {"atoms": "Si3–O9", "group": "O(O)", "length_ang": 2.161, "bond_order": 0.27, "charge": -0.45, "hydrogen_bonds_accepted": 1, "angle_from_the_leaving_atom": 81}], "other_changing_bonds": [{"atoms": "O9–H29", "length_ang": 1.275, "bond_order": 0.36}, {"atoms": "O16–H29", "length_ang": 1.154, "bond_order": 0.48}], "other_imaginary_modes_counted_as_real_per_cm": ["27i"]}, {"point": "intermediate 1", "what": "an adduct", "molecules": "GeSi₄C₂H₁₅O₆⁻ + H₃O⁺ + 2 H₂O", "free_energy_at_25_C_kJ_per_mol": {"ωB97M-V": 75.0, "PBE0-D3(BJ)": 73.3, "r²SCAN-D4": 59.1, "LC-ωPBE-D3(BJ)": 80.1, "ωB97M-V in C-PCM": 90.1}, "energy_without_thermal_terms_by_ωB97M-V_kJ_per_mol": -3.5, "centre": "Si3", "centre's_charge": 1.52, "centre's_neighbours": [{"atoms": "Si3–Ge8", "group": "GeH₃, which leaves", "length_ang": 2.428, "bond_order": 0.81, "charge": 0.14}, {"atoms": "Si3–O2", "group": "O(Si)", "length_ang": 1.708, "bond_order": 0.62, "charge": -0.98, "hydrogen_bonds_accepted": 1, "angle_from_the_leaving_atom": 130}, {"atoms": "Si3–O4", "group": "O(Si)", "length_ang": 1.76, "bond_order": 0.52, "charge": -1.01, "hydrogen_bonds_accepted": 1, "angle_from_the_leaving_atom": 87}, {"atoms": "Si3–O6", "group": "O(Si)", "length_ang": 1.661, "bond_order": 0.68, "charge": -1.0, "hydrogen_bonds_accepted": 0, "angle_from_the_leaving_atom": 122}, {"atoms": "Si3–O9", "group": "O(O)", "length_ang": 1.802, "bond_order": 0.53, "charge": -0.53, "hydrogen_bonds_accepted": 0, "angle_from_the_leaving_atom": 80}]}, {"point": "saddle 2", "what": "Between the two ends of its descents, Ge8–O9 forms, Si3–Ge8 breaks, O9–O10 breaks, H34 moves from O14 to O13 and H38 moves from O16 to O14.", "unstable_mode_per_cm": "378i", "that_mode_mostly_changes": ["O9–O10", "Ge8–O9"], "free_energy_at_25_C_kJ_per_mol": {"ωB97M-V": 86.4, "PBE0-D3(BJ)": 76.8, "r²SCAN-D4": 50.1, "LC-ωPBE-D3(BJ)": 100.4, "ωB97M-V in C-PCM": 100.9}, "energy_without_thermal_terms_by_ωB97M-V_kJ_per_mol": 11.1, "centre": "Si3", "centre's_charge": 1.58, "centre's_neighbours": [{"atoms": "Si3–Ge8", "group": "GeH₃, which leaves", "length_ang": 2.478, "bond_order": 0.71, "charge": 0.16}, {"atoms": "Si3–O2", "group": "O(Si)", "length_ang": 1.703, "bond_order": 0.62, "charge": -0.98, "hydrogen_bonds_accepted": 1, "angle_from_the_leaving_atom": 131}, {"atoms": "Si3–O4", "group": "O(Si)", "length_ang": 1.739, "bond_order": 0.54, "charge": -1.01, "hydrogen_bonds_accepted": 1, "angle_from_the_leaving_atom": 86}, {"atoms": "Si3–O6", "group": "O(Si)", "length_ang": 1.657, "bond_order": 0.68, "charge": -1.0, "hydrogen_bonds_accepted": 0, "angle_from_the_leaving_atom": 122}, {"atoms": "Si3–O9", "group": "O(O)", "length_ang": 1.747, "bond_order": 0.59, "charge": -0.54, "hydrogen_bonds_accepted": 0, "angle_from_the_leaving_atom": 74}], "other_changing_bonds": [{"atoms": "Ge8–O9", "length_ang": 2.612, "bond_order": 0.14}, {"atoms": "O9–O10", "length_ang": 1.586, "bond_order": 0.78}, {"atoms": "O14–H38", "length_ang": 1.493, "bond_order": 0.21}, {"atoms": "O16–H38", "length_ang": 1.043, "bond_order": 0.62}]}, {"point": "the products' complex", "molecules": "GeSi₄H₁₂O₄ + C₂H₄O₂ + 3 H₂O", "free_energy_at_25_C_kJ_per_mol": {"ωB97M-V": -455.8, "PBE0-D3(BJ)": -437.1, "r²SCAN-D4": -444.0, "LC-ωPBE-D3(BJ)": -452.0, "ωB97M-V in C-PCM": -443.4}, "energy_without_thermal_terms_by_ωB97M-V_kJ_per_mol": -527.4, "centre": "Si3", "centre's_charge": 1.92, "centre's_neighbours": [{"atoms": "Si3–Ge8", "group": "GeH₃(O), which leaves", "length_ang": 3.187, "bond_order": 0, "charge": 0.83}, {"atoms": "Si3–O2", "group": "O(Si)", "length_ang": 1.617, "bond_order": 0.74, "charge": -1.01, "hydrogen_bonds_accepted": 0}, {"atoms": "Si3–O4", "group": "O(Si)", "length_ang": 1.622, "bond_order": 0.73, "charge": -1.01, "hydrogen_bonds_accepted": 0}, {"atoms": "Si3–O6", "group": "O(Si)", "length_ang": 1.632, "bond_order": 0.71, "charge": -1.0, "hydrogen_bonds_accepted": 1}, {"atoms": "Si3–O9", "group": "O(Ge)", "length_ang": 1.616, "bond_order": 0.78, "charge": -0.96, "hydrogen_bonds_accepted": 1}], "imaginary_modes_counted_as_real_per_cm": ["1i"]}], "barrier": {"at_25_C_kJ_per_mol": {"ωB97M-V": 86.4, "PBE0-D3(BJ)": 76.8, "r²SCAN-D4": 59.1, "LC-ωPBE-D3(BJ)": 100.4, "ωB97M-V in C-PCM": 100.9}, "range_over_the_methods_kJ_per_mol": 41.8, "that_range_as_percent_of_ωB97M-V's_barrier": 48, "by_ωB97M-V_it_runs": "from the separate reactants to saddle 2", "its_parts_by_ωB97M-V_kJ_per_mol": {"energy_in_a_vacuum": 17.4, "the_continuum": -6.3, "zero_point_energy": 7.6, "thermal_enthalpy": -5.1, "minus_T_times_entropy": 72.8}, "the_same_rise_by_the_structures'_B3LYP-D4_kJ_per_mol": 73.3}, "rates": [{"celsius": 25, "barrier_by_ωB97M-V_kJ_per_mol": 86.4, "log10_of_the_rate_per_second_with_1_mol_per_L_of_etchant": {"ωB97M-V": -2.3, "PBE0-D3(BJ)": -0.7, "r²SCAN-D4": 2.4, "LC-ωPBE-D3(BJ)": -4.8, "ωB97M-V in C-PCM": -4.9}, "log10_of_the_dilute_rate_constant_from_the_separate_reactants_by_ωB97M-V_L_per_mol_s": -2.3}, {"celsius": 80, "barrier_by_ωB97M-V_kJ_per_mol": 99.3, "log10_of_the_rate_per_second_with_1_mol_per_L_of_etchant": {"ωB97M-V": -1.8, "PBE0-D3(BJ)": -0.4, "r²SCAN-D4": 2.2, "LC-ωPBE-D3(BJ)": -3.9, "ωB97M-V in C-PCM": -4.0}}], "net_reaction": {"about": "That bond's reaction with the neutral reagent, between separate molecules in the continuum with no explicit water, each at 1 mol/L but for water, which is pure. The path's own products may differ from these, as by taking up water. Against eight measured equilibria, ωB97M-V's net reactions are 28 kJ/mol (109%) too favourable for the four in which HF replaces a borate's OH, and 6 (47%) off on average for the rest.", "smiles": "CC(=O)OO + [SiH3]O[Si]([GeH3])(O[SiH3])O[SiH3] >> CC(=O)O + [SiH3]O[Si](O[SiH3])(O[SiH3])[O][GeH3]", "free_energy_at_25_C_kJ_per_mol": {"ωB97M-V": -477.4, "PBE0-D3(BJ)": -454.6, "r²SCAN-D4": -460.5, "LC-ωPBE-D3(BJ)": -471.8, "CCSD(T)": -481.5, "ωB97M-V in C-PCM": -471.9}, "energy_without_thermal_terms_by_ωB97M-V_kJ_per_mol": -484.2}, "starts_in_the_search": 8295, "series": ["Si–GeH₃, with GeH₃ or OSiH₃ on the centre, in which what changes is the number of OSiH₃ groups on the centre", "Si(OSiH₃)₃–GeH₃ with each etchant"], "structures_ang": {"the separate cluster": ["Si -0.483 2.704 -0.866", "O 0.263 1.235 -0.905", "Si 0.215 -0.350 -0.514", "Ge 0.981 -1.669 -2.326", "O 1.154 -0.593 0.800", "Si 1.936 0.060 2.096", "O -1.324 -0.743 -0.133", "Si -2.411 -1.137 1.043", "H -0.449 3.286 -2.228", "H -1.888 2.546 -0.420", "H 0.243 3.590 0.074", "H 2.423 -1.278 -2.706", "H 0.963 -3.164 -1.949", "H 0.078 -1.466 -3.559", "H 1.180 -0.258 3.330", "H 2.036 1.531 1.937", "H 3.291 -0.533 2.173", "H -3.071 -2.410 0.670", "H -1.714 -1.292 2.342", "H -3.423 -0.060 1.142"], "the reactants' complex": ["Si 1.333 2.208 1.794", "O 0.560 0.884 1.154", "Si 0.783 -0.740 0.983", "O -0.637 -1.332 0.443", "Si -2.062 -2.016 0.929", "O 1.100 -1.366 2.457", "Si 0.874 -1.303 4.090", "Ge 2.604 -1.219 -0.466", "O -2.170 0.780 -2.388", "O -2.054 -0.642 -2.341", "C -0.798 -1.084 -2.571", "C -0.768 -2.578 -2.655", "O 0.159 -0.350 -2.708", "O 1.006 2.266 -2.178", "O -0.705 3.966 -0.895", "O -1.977 1.736 0.027", "H 0.300 3.206 2.139", "H 2.274 2.761 0.793", "H 2.077 1.794 3.008", "H -2.007 -2.277 2.388", "H -2.250 -3.288 0.198", "H -3.175 -1.090 0.629", "H 2.191 -1.133 4.745", "H 0.251 -2.570 4.534", "H -0.007 -0.161 4.432", "H 2.913 -0.015 -1.373", "H 3.851 -1.503 0.397", "H 2.326 -2.455 -1.339", "H -2.099 1.061 -1.411", "H 0.044 -2.947 -2.013", "H -0.534 -2.850 -3.696", "H -1.724 -3.028 -2.365", "H -1.179 4.474 -1.570", "H 0.602 1.386 -2.334", "H -0.066 3.399 -1.397", "H 1.806 2.079 -1.663", "H -1.631 2.623 -0.248", "H -1.213 1.324 0.471"], "saddle 1": ["Si -0.976 -1.682 -3.466", "O -0.407 -2.072 -1.980", "Si 0.150 -1.197 -0.628", "O -0.875 -1.824 0.501", "Si -2.251 -2.726 0.463", "O -0.295 0.329 -1.136", "Si -1.460 1.456 -0.810", "Ge 2.407 -1.930 -0.875", "O 1.011 -0.198 1.083", "O -0.010 0.549 1.766", "C -0.403 -0.015 2.925", "C -1.588 0.723 3.477", "O 0.124 -0.990 3.418", "O 2.076 1.595 -2.127", "O 1.472 3.827 1.453", "O 2.528 1.602 0.486", "H -1.233 -2.941 -4.207", "H -2.244 -0.912 -3.375", "H 0.011 -0.869 -4.224", "H -2.809 -2.726 1.835", "H -1.959 -4.121 0.051", "H -3.245 -2.140 -0.469", "H -2.038 1.887 -2.105", "H -2.526 0.874 0.036", "H -0.861 2.635 -0.143", "H 3.448 -1.332 0.090", "H 2.867 -1.618 -2.317", "H 2.441 -3.466 -0.710", "H 1.821 0.740 0.783", "H -2.493 0.185 3.152", "H -1.547 0.710 4.574", "H -1.640 1.752 3.100", "H 1.224 1.123 -2.022", "H 2.646 0.974 -2.608", "H 0.524 3.824 1.242", "H 1.509 3.861 2.423", "H 2.142 2.452 0.857", "H 2.459 1.663 -0.515"], "intermediate 1": ["Si -2.303 0.787 -0.844", "O -0.690 0.613 -0.505", "Si 0.199 -0.795 -0.125", "O 0.259 -1.303 -1.809", "Si -0.278 -2.685 -2.518", "O -0.871 -1.982 0.328", "Si -1.542 -2.753 1.610", "Ge 2.602 -1.137 -0.063", "O 0.560 -0.183 1.531", "O -0.626 0.280 2.278", "C -0.588 1.583 2.561", "C -1.846 2.020 3.255", "O 0.338 2.325 2.277", "O 2.451 2.593 0.536", "O 1.511 0.659 -3.285", "O 0.961 2.398 -1.504", "H -3.116 0.484 0.355", "H -2.500 2.200 -1.243", "H -2.713 -0.108 -1.951", "H 0.268 -3.892 -1.846", "H 0.200 -2.671 -3.924", "H -1.759 -2.778 -2.525", "H -1.892 -4.128 1.177", "H -2.776 -2.056 2.043", "H -0.596 -2.832 2.750", "H 3.303 -0.314 -1.170", "H 3.376 -0.843 1.245", "H 2.876 -2.624 -0.407", "H 1.076 -0.107 -2.829", "H -1.583 2.700 4.078", "H -2.429 1.169 3.626", "H -2.451 2.580 2.524", "H 3.139 1.912 0.601", "H 1.776 2.358 1.216", "H 2.448 0.416 -3.344", "H 1.311 1.789 -2.262", "H 0.238 1.835 -1.086", "H 1.669 2.490 -0.750"], "saddle 2": ["Si -2.373 0.775 -0.829", "O -0.749 0.597 -0.548", "Si 0.144 -0.798 -0.155", "O 0.310 -1.298 -1.812", "Si -0.175 -2.685 -2.559", "O -0.933 -1.982 0.274", "Si -1.588 -2.765 1.558", "Ge 2.591 -1.147 0.020", "O 0.597 -0.220 1.430", "O -0.621 0.275 2.317", "C -0.562 1.564 2.590", "C -1.785 2.026 3.339", "O 0.350 2.315 2.264", "O 2.387 2.626 0.488", "O 1.585 0.670 -3.282", "O 0.897 2.406 -1.540", "H -3.144 0.504 0.406", "H -2.579 2.179 -1.254", "H -2.824 -0.145 -1.900", "H 0.333 -3.887 -1.852", "H 0.392 -2.659 -3.930", "H -1.653 -2.774 -2.654", "H -1.980 -4.121 1.106", "H -2.794 -2.049 2.038", "H -0.612 -2.886 2.668", "H 3.298 -0.304 -1.070", "H 3.368 -0.898 1.334", "H 2.826 -2.635 -0.355", "H 1.159 -0.100 -2.830", "H -1.494 2.789 4.074", "H -2.309 1.196 3.828", "H -2.465 2.489 2.605", "H 3.083 1.952 0.531", "H 1.727 2.376 1.181", "H 2.533 0.464 -3.288", "H 1.285 1.804 -2.283", "H 0.179 1.831 -1.136", "H 1.595 2.514 -0.772"], "the products' complex": ["Si -2.196 -1.952 0.810", "O -1.003 -1.065 0.096", "Si 0.531 -1.031 -0.413", "O 0.872 -2.382 -1.244", "Si 0.693 -3.317 -2.587", "O 1.522 -0.995 0.883", "Si 3.073 -1.448 1.267", "Ge -0.076 1.117 -2.688", "O 0.794 0.297 -1.295", "O -1.167 2.547 0.407", "C -2.167 1.863 0.924", "C -3.388 1.829 0.053", "O -2.101 1.292 2.013", "O 0.260 0.357 3.134", "O 2.789 1.872 -0.169", "O 1.024 2.658 1.786", "H -2.160 -3.335 0.275", "H -3.494 -1.324 0.487", "H -1.990 -1.986 2.276", "H 1.432 -2.709 -3.719", "H -0.744 -3.427 -2.934", "H 1.245 -4.657 -2.286", "H 3.537 -0.554 2.349", "H 3.941 -1.322 0.074", "H 3.065 -2.853 1.736", "H 0.327 2.586 -2.550", "H 0.476 0.452 -3.956", "H -1.571 0.859 -2.480", "H 0.623 -0.227 2.444", "H -3.616 2.835 -0.326", "H -4.244 1.418 0.602", "H -3.172 1.189 -0.818", "H -0.612 0.639 2.777", "H 2.131 1.336 -0.666", "H 3.034 2.592 -0.769", "H 1.720 2.411 1.129", "H -0.328 2.560 0.996", "H 0.939 1.877 2.380"]}, "run_times": ["search by a learned potential (OrbMol-v2) plus a model of solvation (38 atoms): 1,302 s on 32 vCPUs (AMD EPYC).", "convergence of saddles, with the descents to their ends, by B3LYP-D4 in C-PCM water, in PySCF, 3 runs (38 atoms): 1,864 to 4,111 s each on 16 vCPUs (AMD EPYC, Intel Xeon).", "relaxation of the lowest candidates by B3LYP-D4 in C-PCM water, in PySCF, 3 runs (38 atoms): 1,249 to 1,688 s each on 16 vCPUs (AMD EPYC, Intel Xeon).", "vibrations by B3LYP-D4 in C-PCM water, in PySCF, 10 runs (38 atoms): 816 to 1,540 s each on 32 vCPUs (AMD EPYC, Intel Xeon).", "def2-TZVPD single points in PySCF, in four functionals in SMD water, and in ωB97M-V also in C-PCM and a vacuum, 7 runs (38 atoms): 684 to 1,072 s each on 16 vCPUs (AMD EPYC, Intel Xeon).", "search by a learned potential (OrbMol-v2) plus a model of solvation, 3 runs (18 to 21 atoms): 200 to 634 s each on 16 vCPUs (AMD EPYC, Intel Xeon).", "relaxation of the lowest candidates by B3LYP-D4 in C-PCM water, in PySCF, 2 runs (20 to 21 atoms): 370 to 461 s each on 8 vCPUs (AMD EPYC, Intel Xeon).", "vibrations by B3LYP-D4 in C-PCM water, in PySCF, 3 runs (18 to 21 atoms): 214 to 581 s each on 16 vCPUs (AMD EPYC).", "relaxation of the lowest candidates by B3LYP-D4 in C-PCM water, in PySCF, 3 runs (8 to 18 atoms): 30 to 246 s each on 4 vCPUs (AMD EPYC).", "search by a learned potential (OrbMol-v2) plus a model of solvation, 2 runs (8 to 9 atoms): 22 to 279 s each on 4 vCPUs (AMD EPYC).", "vibrations by B3LYP-D4 in C-PCM water, in PySCF, 2 runs (8 to 9 atoms): 50 to 58 s each on 4 vCPUs (AMD EPYC).", "def2-TZVPD single points in PySCF, in four functionals in SMD water, and in ωB97M-V also in C-PCM and a vacuum, 5 runs (8 to 21 atoms): 44 to 580 s each on 4 vCPUs (AMD EPYC)."]}